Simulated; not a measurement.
{"formula": "Hf5TaRu4", "space_group": "P4/mmm", "property": "optical response and colour of a metal", "method": {"name": "r²SCAN", "program": "dft", "known_error": "In our tests on 21 metals, its reflectance near 633 nm missed the measured one by 4 percentage points in the median, but by 19 to 28 in copper, TiN and AuAl₂, and in an earlier test by 38 in VN."}, "notes": ["The spectrum is that of independent particles, without local fields or spin–orbit coupling. The free electrons' damping isn't calculated, but taken as 0.1 eV. The transitions between bands are smeared by 0.1 eV, and their lifetimes, which would smooth peaks and dips, are left out.", "A reflectance is a flat surface's at normal incidence, and the colour is that of its mirror reflection in daylight. They and ε are means over polarisations. The film is free-standing and has that mean ε, and the sunlight is AM1.5G. The sphere is far smaller than the wavelength, and a value for a range is a mean over photon energy. The dip is the lowest clear local minimum from 390 to 750 nm, and its place is only rough.", "The lowest plasmon is taken as the first energy at which ε₁ rises through zero with an ε₂ under 2, or under 5 if that zero is sharp. The strongest peak of energy loss can lie far higher. Over 8 eV ε₁ often grazes zero, so the plasmon can be many eV wide, and another zero could have counted. Its energy hasn't been tested against measurement."], "values": {"unscreened_plasma_energy_of_free_electrons_eV": 4.11, "least_unscreened_plasma_energy_over_polarisations_eV": 3.0, "polarisation_of_plasmon_and_onset": "across c", "lowest_plasmon_eV": 15.53, "interband_onset_eV": null, "reflectance_percent": {"450 nm": 46, "550 nm": 51, "633 nm": 55, "650 nm": 55}, "permittivity_at_633_nm": {"ε1": 2.9, "ε2": 24}, "dip_in_reflectance": {"wavelength_nm": 430, "reflectance_percent": 45}, "interband_ε2": {"0.5 eV": 45, "0.75 eV": 34, "1 eV": 30, "1.25 eV": 31, "1.5 eV": 25, "2 eV": 23, "3 eV": 16, "5 eV": 13}, "colour_CIELAB": {"L*": 77, "a*": 1, "b*": 5, "C*": 5}, "sunlight_absorbed_by_an_opaque_piece_percent": 44, "daylight_through_a_10_nm_film_percent": 22, "width_of_hyperbolic_range_eV": 0.0, "absorption_of_a_small_sphere_in_water_um2_per_um3": {"400 to 700 nm": 13, "700 to 1350 nm": 4.7}, "mean_interband_ε2_from_800_to_2500_nm": 31}, "structure": {"cell": {"a": 3.229, "c": 16.746}, "sites": [["Hf", "1a", 0, 0, 0], ["Hf", "2g", 0, 0, 0.1936], ["Hf", "2g", 0, 0, 0.3863], ["Ta", "1d", 0.5, 0.5, 0.5], ["Ru", "2h", 0.5, 0.5, 0.0963], ["Ru", "2h", 0.5, 0.5, 0.2886]], "relaxed_in": "r²SCAN", "starting_structure": "a calculated one from the Alexandria database"}, "ground_state": {"method": "r²SCAN", "program": "dft", "energy_above_hull_meV_per_atom": 29, "magnetic_order": "none"}, "notes_on_the_results": {"notes": ["The free electrons' plasma energy is 4.11 eV (4.6 across c and 3.0 along c). The plasmon is given for light polarised across c, where the crystal conducts best. That polarisation's ε₁ first rises through zero at 1.05 eV, but with an ε₂ of 32 that is too damped to count as a plasmon. The lowest zero that is sharp, or has little loss, is the plasmon at 15.53 eV.", "For light polarised across c, the ε₂ of the transitions between bands is already over 1 at 0.3 eV, the lowest energy that is looked at, so no onset is given. A clear window, in which it stays under 1 just above the plasmon, is looked for only where the plasmon lies under 5 eV.", "The absorption of a small sphere of it in water has no strong, clear peak between 0.5 and 5 eV, but rises to 40 μm² per μm³ by 5 eV. The sphere's plasmon needs ε₁ near −3.5 and a small ε₂.", "From 0.56 eV to 1.05 eV, ε₁ is negative for one polarisation and positive for another, and that is the widest of several such stretches. But to count as hyperbolic it has to be larger in size than ε₂ in both, and no such range is 0.05 eV wide. Within that stretch it comes nearest at 0.68 eV, where ε is −24 + 36i across c and 12 + 42i along c."]}, "run_times": {"this_property": ["r²SCAN single point with independent-particle optics (10 atoms, 392 k-points, 207 bands, k·p interpolation between the k-points): 5.3 min on 4 vCPUs (Intel Xeon)."]}}